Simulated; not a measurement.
{"material": "amorphous SiO₂/largely crystalline HfO₂ with an oxide layer of 50% Al and 50% Dy, at 3.6×10¹⁴ cations/cm²", "family": "thinner and thicker dipole layers between amorphous silica and largely crystalline hafnia", "design": {"dopant": "Al", "codopant": "Dy", "share": 50, "cations": 4}, "added_cations_1e14_per_cm2": {"Al": 1.81, "Dy": 1.81}, "method": "Learned potentials made this structure. NEP89 quenched the two films, and PET-MAD relaxed them, and then, with every mass set to 25 u, melted the middle of the stack at 5000 K, held it at 3200 K for 4.5 ps, cooled it to 1400 K in 9 ps and then to 100 K, and relaxed it. r²SCAN in our DFT code at 500 eV (PAW, Γ point, dipole correction) then relaxed it for up to 12 steps, towards 0.12 eV/Å. Atoms tagged 0 stayed where the potentials put them, and those tagged 2 moved as one body. The undoped stacks' and crystalline oxides' values were calculated beforehand in our DFT code, with the same PAW files. A threshold shift is the vacuum step of a blank, which is the same stack with a layer of HfO₂, less this stack's. The learned potential is poor for open 4f shells, so it melted Y in place of Dy, and only the DFT relaxation tells the two apart. There Dy is trivalent, with its 4f electrons held in the core, so their levels are left out of the gap. The blank's layer has as many cations as this one. What HSE06 adds to the blank is taken from a blank with eight. No cell was tested for whether bonds still join the silica to the hafnia.", "check_against_measurements": "At this dose the method failed its check. With La, Al and Y, mean shifts from the blank were 0.165 V off, where predicting no shift gives 0.166, though the three came out in the measured order. From the stack with no layer, which wasn't the check's zero, they were 0.05 V off. The measured values were interpolated or scaled from other doses, and the other elements and quantities are unchecked at this one. Measured with Al alone, in other stacks: +40 mV for each 10¹⁴/cm² (Suarez-Segovia et al., IEEE Electron Device Letters), and +0.12 V for 0.56 nm of its oxide (Zheng et al., IEEE Transactions on Electron Devices, 2022). Measured with Dy alone, in other stacks: about −0.25 V from a 1 nm cap, of which an unknown share reached the interface (Van Elshocht et al., Journal of Vacuum Science and Technology B 27, 209, 2009).", "limits": "There is no silicon channel, gate metal or fixed charge, and the layer was put at the interface by hand. The potentials have no explicit long-range electrostatics. PET-MAD's energies favour large dipoles more than r²SCAN's do, so it probably exaggerates differences between layers. The slab's free faces can set its gap. The melt's height is fixed by an assumed volume for each oxide, which the added thickness mostly repeats.", "note": "This is one small glass. Its step scatters from glass to glass by 0.6 to 1.2 V, depending on the layer, so only the mean of many is a prediction. A state's shares are as our DFT code divides it among the atoms, and another division would give other shares.", "caution": "Some of these results are doubtful; see the notes after them.", "zero_of_the_shifts": "The blank only adds HfO₂ to HfO₂, which should shift nothing, yet its vacuum step lies 0.21 ± 0.05 V from that of the stack with no layer, for an unknown cause. So the zero of these shifts is unsure by about that much, and those from the blank were mostly more negative than the measured ones. This layer's mean shift is negative from the blank and positive from the stack with no layer, so the calculation doesn't show which way it moves a threshold.", "threshold_shift_of_all_cells_V": {"mean": -0.112, "standard_error": 0.088, "cells": 124, "mean_from_the_stack_with_no_layer": 0.103}, "r2SCAN": {"vacuum_step_hafnia_less_silica_eV": -1.271, "slab_gap_eV": 4.294, "highest_filled_state_shares": {"O": 0.95, "Si": 0.0, "Hf": 0.05, "Al": 0.0, "Dy": 0.0}, "lowest_empty_state_shares": {"O": 0.42, "Si": 0.01, "Hf": 0.57, "Al": 0.0, "Dy": 0.01}, "threshold_shift_V": -0.117, "largest_force_left_eV_per_angstrom": 0.088, "dopants": {"Al": {"effective_coordination_number": 3.86, "oxygen_bond_angstrom": 1.782, "share_of_its_oxygens_on_Si": 0.75, "share_of_its_oxygens_on_Hf": 0.38}, "Dy": {"effective_coordination_number": 4.34, "oxygen_bond_angstrom": 2.214, "share_of_its_oxygens_on_Si": 0.9, "share_of_its_oxygens_on_Hf": 0.2}}, "Si_O_Si_bridges": 40, "oxygens_on_one_Si": 16, "O_O_bonds": 0}, "structure_from_the_learned_potentials": {"cell_angstrom": [10.5, 10.5, 28.0], "elements": "O O Si O Si O O O O O Si Si O O O O O O O Si O O Si O O O O O Si O O O O Si O Si O Si O O Si O O O Si O O O Si O Si Si Si Si Si O O O O O O O O O Si Si Si Si O Si O Si O O O Hf O O O O O O O Hf Hf O O O O O Hf Hf O O O O O O Hf Hf O O Hf O Hf O O Hf Hf O Hf Hf O O Hf O Hf O O Hf O O O O O O Hf O Hf O O Hf O O O Hf O Hf Hf O O Hf Hf O Al O O Dy O Al O Dy O O", "tags": "1110110010000111110001001100101010111010100110110100000000110000011111112122121211122221112122111121111112211221122212222121222211221112112221121111111111", "positions_angstrom": [[4.213, 7.826, 12.147], [10.103, 4.123, 9.308], [1.262, 0.661, 9.448], [2.556, 7.418, 8.88], [2.792, 2.047, 11.859], [7.869, 2.224, 14.757], [2.048, 0.667, 8.053], [3.734, 3.728, 6.12], [1.381, 9.623, 9.991], [0.396, 8.59, 7.836], [4.088, 7.032, 8.53], [5.14, 9.681, 7.001], [4.251, 5.845, 7.443], [9.102, 5.556, 16.664], [8.45, 8.177, 15.787], [0.039, 3.879, 14.417], [0.273, 7.306, 10.23], [3.634, 3.372, 11.595], [7.866, 5.01, 7.731], [4.957, 4.532, 6.804], [5.914, 10.472, 8.203], [8.04, 0.057, 9.733], [1.022, 4.642, 8.694], [4.654, 8.32, 7.74], [8.941, 2.448, 10.886], [6.184, 8.814, 10.275], [7.579, 8.41, 8.032], [7.849, 2.363, 8.47], [7.031, 8.785, 15.261], [9.134, 9.117, 5.959], [2.494, 4.628, 14.004], [1.551, 3.405, 7.782], [7.488, 4.356, 10.061], [1.189, 8.236, 9.184], [6.367, 0.819, 13.03], [9.037, 4.057, 10.512], [4.494, 9.65, 14.078], [7.139, 3.821, 8.55], [1.347, 6.363, 12.471], [9.204, 5.132, 5.588], [10.432, 6.574, 11.651], [6.347, 9.361, 5.926], [3.873, 10.435, 6.328], [2.025, 5.044, 9.843], [4.807, 0.676, 13.531], [7.524, 7.031, 5.845], [6.598, 6.609, 11.758], [1.918, 1.602, 10.565], [2.306, 0.413, 6.47], [3.825, 0.853, 12.261], [7.704, 5.474, 6.182], [7.001, 9.549, 9.026], [0.225, 5.644, 5.976], [2.143, 3.384, 6.24], [7.676, 8.526, 6.406], [5.615, 3.677, 8.021], [6.231, 4.824, 5.776], [2.024, 1.841, 5.736], [4.736, 6.63, 9.978], [10.253, 1.103, 9.069], [0.423, 7.21, 5.519], [0.58, 5.734, 7.569], [1.295, 9.807, 5.804], [1.266, 4.502, 5.411], [0.193, 8.676, 6.244], [3.49, 8.488, 13.554], [5.539, 7.589, 11.113], [8.765, 1.501, 9.545], [9.586, 5.166, 11.56], [7.727, 0.805, 13.931], [1.733, 2.263, 13.098], [1.567, 3.314, 14.32], [9.263, 6.933, 20.754], [1.243, 2.683, 18.485], [7.514, 9.686, 22.528], [5.766, 8.397, 22.148], [2.318, 0.314, 16.868], [2.268, 4.413, 20.565], [4.449, 1.685, 14.75], [4.018, 2.003, 22.587], [9.411, 2.694, 16.792], [9.073, 0.095, 13.473], [5.968, 8.403, 16.454], [9.27, 3.155, 22.153], [0.515, 0.569, 21.054], [5.772, 4.405, 20.568], [0.519, 2.003, 22.581], [7.571, 0.493, 18.775], [1.863, 2.551, 15.754], [6.859, 3.231, 17.266], [9.264, 8.398, 22.147], [9.159, 9.558, 18.503], [4.011, 9.688, 22.522], [7.515, 7.246, 22.575], [4.052, 3.233, 17.791], [7.201, 10.427, 15.272], [3.984, 5.647, 18.833], [7.371, 8.454, 18.612], [7.515, 5.814, 21.048], [7.676, 1.484, 16.842], [0.542, 0.032, 18.842], [3.987, 0.342, 18.933], [5.734, 9.683, 18.389], [5.722, 5.894, 16.904], [2.416, 9.564, 18.473], [4.013, 7.248, 22.574], [4.015, 4.443, 22.52], [2.307, 4.316, 18.472], [0.534, 1.559, 17.12], [0.511, 9.689, 22.519], [4.014, 5.816, 21.048], [7.634, 6.884, 17.341], [9.39, 7.45, 12.598], [7.52, 2.001, 22.589], [4.016, 0.569, 21.06], [0.517, 4.444, 22.516], [3.882, 6.883, 16.985], [5.769, 9.656, 20.57], [2.266, 6.936, 20.75], [5.77, 3.152, 22.155], [2.268, 1.684, 20.766], [9.428, 0.175, 16.842], [5.765, 6.93, 20.758], [9.7, 7.737, 18.049], [2.263, 9.659, 20.564], [9.268, 4.408, 20.565], [2.268, 3.155, 22.15], [5.769, 1.68, 20.773], [3.884, 1.604, 16.643], [7.342, 5.658, 18.918], [9.266, 1.684, 20.769], [7.517, 0.567, 21.061], [0.767, 5.579, 18.861], [6.858, 8.176, 13.806], [1.956, 7.969, 17.352], [2.264, 8.4, 22.144], [0.551, 6.976, 15.096], [5.78, 4.455, 18.365], [0.515, 5.818, 21.043], [7.52, 4.442, 22.523], [9.26, 9.659, 20.568], [8.8, 4.102, 15.257], [0.438, 6.532, 17.108], [0.516, 7.248, 22.57], [1.878, 6.258, 14.254], [3.42, 7.212, 14.669], [4.19, 8.359, 18.342], [3.198, 5.365, 11.499], [1.947, 8.938, 13.429], [7.69, 6.78, 13.105], [7.877, 5.38, 14.114], [10.315, 8.872, 14.064], [5.645, 0.718, 17.052], [2.355, 5.5, 16.736]]}, "structure_after_r2SCAN": {"cell_angstrom": [10.5, 10.5, 28.0], "elements": "O O Si O Si O O O O O Si Si O O O O O O O Si O O Si O O O O O Si O O O O Si O Si O Si O O Si O O O Si O O O Si O Si Si Si Si Si O O O O O O O O O Si Si Si Si O Si O Si O O O Hf O O O O O O O Hf Hf O O O O O Hf Hf O O O O O O Hf Hf O O Hf O Hf O O Hf Hf O Hf Hf O O Hf O Hf O O Hf O O O O O O Hf O Hf O O Hf O O O Hf O Hf Hf O O Hf Hf O Al O O Dy O Al O Dy O O", "tags": "1110110010000111110001001100101010111010100110110100000000110000011111112122121211122221112122111121111112211221122212222121222211221112112221121111111111", "positions_angstrom": [[4.36, 7.89, 12.059], [10.104, 4.108, 9.291], [1.269, 0.657, 9.444], [2.556, 7.418, 8.88], [3.0, 2.106, 11.657], [8.305, 2.339, 14.419], [2.048, 0.667, 8.053], [3.734, 3.728, 6.12], [1.371, 9.62, 10.0], [0.396, 8.59, 7.836], [4.088, 7.032, 8.53], [5.14, 9.681, 7.001], [4.251, 5.845, 7.443], [9.531, 5.719, 16.443], [8.741, 8.312, 15.396], [0.402, 4.127, 14.27], [0.264, 7.269, 10.148], [3.848, 3.395, 11.287], [7.866, 5.01, 7.731], [4.957, 4.532, 6.804], [5.914, 10.472, 8.203], [8.05, 0.06, 9.716], [1.022, 4.642, 8.694], [4.654, 8.32, 7.74], [8.94, 2.455, 10.894], [6.236, 8.827, 10.272], [7.579, 8.41, 8.032], [7.849, 2.363, 8.47], [7.303, 8.955, 14.95], [9.134, 9.117, 5.959], [2.859, 4.805, 13.733], [1.551, 3.405, 7.782], [7.504, 4.36, 10.059], [1.189, 8.236, 9.184], [6.646, 0.961, 12.738], [9.055, 4.061, 10.505], [4.766, 9.823, 13.888], [7.139, 3.821, 8.55], [1.487, 6.434, 12.342], [9.204, 5.132, 5.588], [10.534, 6.557, 11.59], [6.347, 9.361, 5.926], [3.873, 10.435, 6.328], [2.019, 5.05, 9.841], [5.101, 0.82, 13.275], [7.524, 7.031, 5.845], [6.712, 6.568, 11.668], [1.995, 1.607, 10.5], [2.306, 0.413, 6.47], [4.06, 0.935, 12.047], [7.704, 5.474, 6.182], [7.001, 9.549, 9.026], [0.225, 5.644, 5.976], [2.143, 3.384, 6.24], [7.676, 8.526, 6.406], [5.615, 3.677, 8.021], [6.231, 4.824, 5.776], [2.024, 1.841, 5.736], [4.807, 6.628, 9.937], [10.264, 1.12, 9.093], [0.423, 7.21, 5.519], [0.58, 5.734, 7.569], [1.295, 9.807, 5.804], [1.266, 4.502, 5.411], [0.193, 8.676, 6.244], [3.736, 8.658, 13.42], [5.651, 7.571, 11.067], [8.768, 1.503, 9.55], [9.659, 5.158, 11.547], [8.05, 0.946, 13.579], [2.014, 2.43, 12.929], [1.904, 3.519, 14.117], [9.75, 7.118, 20.437], [1.718, 2.841, 18.192], [8.0, 9.871, 22.211], [6.253, 8.582, 21.831], [2.767, 0.47, 16.552], [2.754, 4.598, 20.248], [4.816, 1.868, 14.476], [4.504, 2.188, 22.27], [9.844, 2.823, 16.542], [9.342, 0.168, 13.092], [6.286, 8.643, 16.189], [9.756, 3.34, 21.836], [1.002, 0.754, 20.737], [6.258, 4.59, 20.251], [1.006, 2.188, 22.264], [8.042, 0.69, 18.449], [2.281, 2.766, 15.526], [7.374, 3.5, 16.785], [9.751, 8.583, 21.83], [9.606, 9.762, 18.188], [4.497, 9.872, 22.205], [8.001, 7.431, 22.258], [4.538, 3.427, 17.491], [7.548, 10.58, 14.943], [4.456, 5.825, 18.523], [7.817, 8.661, 18.27], [8.002, 5.999, 20.731], [8.114, 1.634, 16.496], [0.988, 0.228, 18.525], [4.439, 0.554, 18.604], [6.174, 9.875, 18.073], [6.165, 6.102, 16.604], [2.866, 9.749, 18.17], [4.499, 7.433, 22.257], [4.502, 4.628, 22.203], [2.778, 4.478, 18.171], [0.98, 1.718, 16.837], [0.998, 9.874, 22.202], [4.5, 6.001, 20.731], [8.073, 7.062, 17.03], [9.529, 7.488, 12.507], [8.006, 2.186, 22.272], [4.502, 0.754, 20.743], [1.004, 4.629, 22.199], [4.297, 7.08, 16.726], [6.256, 9.841, 20.253], [2.753, 7.121, 20.433], [6.256, 3.336, 21.838], [2.755, 1.868, 20.449], [9.871, 0.303, 16.468], [6.252, 7.115, 20.441], [10.109, 7.953, 17.679], [2.749, 9.844, 20.247], [9.754, 4.593, 20.248], [2.755, 3.34, 21.833], [6.255, 1.865, 20.456], [4.311, 1.783, 16.379], [7.796, 5.839, 18.602], [9.753, 1.869, 20.452], [8.004, 0.752, 20.744], [1.226, 5.727, 18.596], [7.0, 8.295, 13.545], [2.384, 8.114, 17.144], [2.751, 8.585, 21.827], [0.877, 7.154, 14.906], [6.258, 4.64, 18.009], [1.001, 6.003, 20.726], [8.007, 4.627, 22.206], [9.746, 9.844, 20.251], [9.108, 4.255, 15.097], [0.857, 6.682, 16.874], [1.002, 7.433, 22.253], [2.184, 6.414, 14.075], [3.714, 7.394, 14.535], [4.621, 8.56, 18.085], [3.342, 5.368, 11.392], [2.197, 9.077, 13.288], [7.845, 6.85, 12.97], [8.068, 5.52, 14.056], [10.543, 8.985, 13.846], [6.104, 0.956, 16.771], [2.771, 5.663, 16.446]]}, "notes_on_the_results": {"known_limit": "Where our DFT code holds a lanthanide's 4f shell in the core, it uses pslibrary's PAW files with an added f projector. That projector was set by agreement with VASP, so a repeat in VASP isn't wholly independent. "}, "run_times": ["melt and quench of 2 cells with the learned potential PET-MAD, 64 runs (154 atoms): 1,965 to 4,939 s each on 4 vCPUs (AMD EPYC, Intel Xeon).", "r²SCAN relaxation in our DFT code, 126 runs (154 atoms): 100 to 594 s each on 16 vCPUs (AMD EPYC, Intel Xeon).", "HSE06 single point in our DFT code, 4 runs (154 atoms): 413 to 609 s each on 16 vCPUs (AMD EPYC)."]}